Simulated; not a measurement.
{"formula": "BaCa6O(PO4)4", "space_group": "R-3m", "property": "dielectric response", "method": {"name": "r²SCAN perturbation theory, at 0 K", "program": "dft", "known_error": "In our tests against measurements, in r²SCAN, electronic permittivities of main-group and closed-shell compounds were typically 4% too high (65 crystals), and static ones under 20 were 4% off (85, mostly measured at room temperature)."}, "notes": ["The indices and the reflectance, at normal incidence, hold well below the gap and above the vibrations, and the polarisability is by Clausius and Mossotti's relation.", "Tensors have x along a and y in the plane of a and b, and a Born tensor is that of the atom at its site's listed position, with a row for each direction of the field. An element's sites are numbered in the structure's order.", "The listed frequencies are harmonic, at Γ and transverse, with each degenerate set given once. Stability away from Γ wasn't calculated.", "The remaining notes are on the crystal's structure and ground state.", "A measured crystal that otherwise matches it is reported with a distortion to a lower symmetry, which the calculated one lacks.", "The gap in r²SCAN is typically 20 to 30% too narrow, by our tests."], "values": {"static_permittivity": 11.3, "electronic_permittivity": 2.9, "ionic_permittivity": 8.39, "refractive_index": 1.7, "principal_refractive_indices": [1.702, 1.702, 1.702], "birefringence": 0.0, "reflectance_below_the_gap": 0.068, "electronic_polarisability_Å3_per_formula_unit": 33.7, "static_permittivity_tensor": [[10.5, 0, 0], [0, 10.5, 0], [0, 0, 12.9]], "electronic_permittivity_tensor": [[2.9, 0, 0], [0, 2.9, 0], [0, 0, 2.9]], "born_charges_e": [{"site": "Ba", "mean": 2.82, "tensor": [[2.91, 0, 0], [0, 2.91, 0], [0, 0, 2.65]]}, {"site": "Ca", "mean": 2.41, "tensor": [[2.52, -0.12, -0.14], [-0.12, 2.38, 0.08], [-0.08, 0.05, 2.34]]}, {"site": "P1", "mean": 3.36, "tensor": [[3.45, 0, 0], [0, 3.45, 0], [0, 0, 3.19]]}, {"site": "P2", "mean": 3.36, "tensor": [[3.15, 0, 0], [0, 3.15, 0], [0, 0, 3.79]]}, {"site": "O1", "mean": -2.24, "tensor": [[-2.2, 0, 0], [0, -2.2, 0], [0, 0, -2.32]]}, {"site": "O2", "mean": -1.76, "tensor": [[-1.45, 0, 0], [0, -1.45, 0], [0, 0, -2.37]]}, {"site": "O3", "mean": -1.89, "tensor": [[-1.36, 0, 0], [0, -1.36, 0], [0, 0, -2.94]]}, {"site": "O4", "mean": -1.75, "tensor": [[-2.06, 0.38, -0.23], [0.38, -1.62, 0.13], [-0.2, 0.11, -1.56]]}, {"site": "O5", "mean": -1.79, "tensor": [[-2.28, 0.5, 0.2], [0.5, -1.7, -0.12], [0.28, -0.16, -1.38]]}], "infrared_active_frequencies_cm-1": [75, 95, 97, 156, 172, 180, 225, 229, 263, 283, 292, 327, 354, 433, 470, 550, 555, 581, 587, 931, 977, 1006, 1032, 1077, 1092], "permittivity_that_each_adds": [1.3, 0.08, 0.85, 0.06, 1.41, 1.87, 0.73, 0.01, 0.11, 0.73, 0.01, 0.42, 0.12, 0.0, 0.02, 0.1, 0.02, 0.08, 0.03, 0.01, 0.0, 0.15, 0.19, 0.09, 0.0], "other_optical_frequencies_cm-1": [68, 116, 116, 123, 146, 155, 178, 184, 194, 212, 217, 257, 265, 271, 272, 291, 328, 418, 436, 562, 578, 597, 603, 934, 978, 1011, 1032, 1039, 1073], "highest_polar_longitudinal_frequency_cm-1": 1137}, "structure": {"cell": {"a": 7.094, "c": 25.054}, "sites": [["Ba", "3a", 0, 0, 0], ["Ca", "18h", 0.1553, 0.8447, 0.4361], ["P", "6c", 0, 0, 0.1334], ["P", "6c", 0, 0, 0.317], ["O", "3b", 0, 0, 0.5], ["O", "6c", 0, 0, 0.1951], ["O", "6c", 0, 0, 0.3792], ["O", "18h", 0.1174, 0.8826, 0.7048], ["O", "18h", 0.1187, 0.8813, 0.1146]], "relaxed_in": "r²SCAN", "starting_structure": "a measured one from the Crystallography Open Database"}, "ground_state": {"method": "r²SCAN", "program": "dft", "energy_above_hull_meV_per_atom": 0, "magnetic_order": "none"}, "notes_on_the_results": {"notes": ["Of the 8.39 that the ions add to the mean permittivity, 1.87 comes from the vibration at 180 cm⁻¹ (kinetic energy 47% O, 38% Ca and 14% P), 1.41 from that at 172 cm⁻¹ (44% Ca, 39% O and 16% P) and 1.30 from that at 75 cm⁻¹ (47% O, 34% Ba and 17% Ca). The polar vibrations' mean frequency, weighted by what each adds and taken over inverse squares, is 134 cm⁻¹.", "The lowest optical vibration's kinetic energy is 55% O and 44% Ca, and the highest one's 58% O and 42% P.", "The structure's symmetry forbids piezoelectricity.", "The remaining notes are on the crystal's structure and ground state.", "The crystal's relaxation began in space group C2/m with 28 atoms in the primitive cell, and ended within 0.03 Å of the higher symmetry of space group R-3m."]}, "run_times": {"this_property": ["r²SCAN DFPT Γ-point phonons, permittivity and Born charges with their ground state (28 atoms, 30 k-points, further k-points of its own for the field's response): 76 s on 16 vCPUs (AMD EPYC)."]}}